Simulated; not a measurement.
{"formula": "Mg14MnAl", "space_group": "P-6m2", "property": "Bader charges", "method": {"name": "r²SCAN, with Bader's analysis of the density", "program": "our DFT code", "known_error": "In our tests on over 100 crystals, our DFT code's and VASP's mean charges of an element differed by 0.01 e in the median, and by about 0.3 e at most, in perchlorates, where our DFT code's match a calculation with all the electrons."}, "notes": ["Sites are numbered by element in the order of the structure's list, and are given only where an element's atoms differ by 0.05 e or more.", "A Bader charge is not an oxidation state: in a salt it's usually smaller, and in an alloy it also counts how the atoms share the space.", "Our own script averages the atoms' charges, and gives any maximum of the density on a bond between two like atoms of a non-metal or metalloid to those atoms.", "Electrons between the atoms, as in an electride, count as an atom's unless the density has a maximum there.", "The remaining notes are on the crystal's structure and ground state.", "r²SCAN can give a metal moments that are too large, or that the real one lacks, and can choose the wrong order."], "structure": {"cell": {"a": 6.273, "c": 10.085}, "sites": [["Mg", "2g", 0, 0, 0.2492], ["Mg", "3j", 0.8327, 0.1673, 0], ["Mg", "3k", 0.834, 0.166, 0.5], ["Mg", "6n", 0.4964, 0.5036, 0.2493], ["Mn", "1c", "1/3", "2/3", 0], ["Al", "1d", "1/3", "2/3", 0.5]], "relaxed_in": "r²SCAN", "starting_structure": "a calculated one from the Alexandria database"}, "values": {"mean_charges_e": {"Mg": 0.62, "Mn": -3.93, "Al": -3.23}, "charges_of_unlike_sites_e": {"Mg1": -1.69, "Mg2": 1.01, "Mg3": 1.0, "Mg4": 1.01}, "mean_basin_volumes_Å3": {"Mg": 15.7, "Mn": 57.7, "Al": 51.7}, "electrons_outside_the_atoms_per_formula_unit": 1.57}, "ground_state": {"method": "r²SCAN", "program": "our DFT code", "energy_above_hull_meV_per_atom": 68, "magnetic_order": "ferromagnetic"}, "notes_on_the_results": {"notes": ["The density has maxima away from the nuclei, whose 1.57 electrons per formula unit belong to no atom.", "The basins leave out 4% of the cell, where the density is under 0.001 electrons per bohr³ or belongs to no atom."]}, "run_times": {"this_property": ["Our DFT code, r²SCAN single point with Bader charges (16 atoms, 968 k-points, spin-polarised): 2.0 min on 16 vCPUs (Intel Xeon)."]}}